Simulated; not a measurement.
{"series": "Rh through openings in monolayer 1T-HfSe₂", "what_changes": "the opening", "about": "These values are gathered from the members' own records, and the series may have further members that aren't given here. A pair of members is compared in the methods that have both. The methods disagree on it if two put it in opposite orders, each by more than any stated margin, and it's otherwise too close to tell if one is within that margin. Signs are counted likewise. A percentage is null where the mean size is within the margin. Agreement between methods doesn't show that they're right.", "quantities": [{"quantity": "the barrier for one neutral atom to pass through, from where it lands on the upper face (0 where it falls into the opening; a low one can hide a deep trap, as it leaves out the energy to get away), in eV", "methods_and_checks": ["Plane-wave PAW DFT in our DFT code, on a neutral, free-standing sheet. r²SCAN+rVV10 (in TaS₂ and NbS₂, rev-vdW-DF2) relaxed the minima and paths, which the learned potential PET-MAD-S 1.6 proposed, and the other functionals are single points at its structures. The barriers are unchecked, as we found no measured one for a metal's passage through a known opening. Against related measurements, mostly on supported sheets or bulk crystals, r²SCAN+rVV10 missed two of our marks. Taking a top under the free atom's energy plus 0.3 eV as passable, it gave 4 of 5 reported outcomes (3 of them inferred with DFT's help), but not the only one that was blocked, Au at bilayer silica. For K on graphene it gave a binding 46% (0.46 eV) stronger, and a height just over 7% lower, than those on graphite, against marks of 25% and 7%. It met our marks on 6 bond lengths in graphene's holes (1.2% off on average; 4 are EXAFS fits of N-doped carbon powders) and on adatoms' sites and magnetism (5 of 6 right, but not Co's site). The search can miss a lower path or minimum. A second one, with other random starts and twice the effort, moved 5 of 58 random cases' barriers by over 0.1 eV: one down by 0.4 eV (53%), and four up by 8 to 14%. Another learned potential led DFT to a barrier over 0.1 eV lower in 2 of 27 (by 4 to 5%), and to such a deeper minimum in 1 of 28 (by 7% of its binding). Cells about twice as large moved 10 barriers by 0.05 eV on average (1.5% of their mean, but 45% of the smallest), and their binding energies by up to 7%, though the cases that depend most on the k-mesh weren't among them. In 4 cases VASP, on the same structures, differed by up to 0.02 eV in the barrier (at most 8%) and up to 0.13 eV in the binding energy (29% of that one)."], "members": [{"member": "no defect", "note": "The finer k-mesh moved r²SCAN+rVV10's barrier from 1.24 to 1.55 eV, so it probably depends on the cell's size too.", "r²SCAN+rVV10": 1.55, "HSE06+rVV10": 1.63, "rev-vdW-DF2": 1.41, "RPBE": 1.46}, {"member": "one Se vacancy in the upper face", "note": "In r²SCAN+rVV10 the opening holds the atom 1.5 eV more tightly than the perfect sheet does, so getting away costs more than passing. The finer k-mesh moved r²SCAN+rVV10's barrier from 1.09 to 0.88 eV, so it probably depends on the cell's size too. On that mesh the guest leaves a band partly filled, which at this coverage costs an energy that a lone atom wouldn't pay.", "r²SCAN+rVV10": 0.88, "HSE06+rVV10": 0.6, "rev-vdW-DF2": 1.01, "RPBE": 1.15}, {"member": "two Se vacancies, one in each face and as close as they can be", "note": "In r²SCAN+rVV10 the cell's moment is 1 μB at the upper landing and 3 at the top, so the barrier assumes that the spin changes freely on the way. In r²SCAN+rVV10 the opening holds the atom 2.8 eV more tightly than the perfect sheet does, so getting away costs more than passing. ", "r²SCAN+rVV10": 1.32, "HSE06+rVV10": 1.31, "rev-vdW-DF2": 1.23, "RPBE": 1.33}], "agreement": {"margin": 0.1, "all methods": {"on_each_member's_sign": {"disagree": 0}, "on_each_pair's_order": {"disagree": 0}}, "HSE06+rVV10 against r²SCAN+rVV10": {"on_each_member's_sign": {"disagree": 0}, "on_each_pair's_order": {"disagree": 0}, "mean_difference": -0.07, "mean_absolute_difference_as_percent_of_the_mean_size": 9.9, "mean_absolute_difference_in_changes_between_members_as_percent_of_their_mean_size": 53.7}, "rev-vdW-DF2 against r²SCAN+rVV10": {"on_each_member's_sign": {"disagree": 0}, "on_each_pair's_order": {"disagree": 0}, "mean_difference": -0.0333, "mean_absolute_difference_as_percent_of_the_mean_size": 9.6, "mean_absolute_difference_in_changes_between_members_as_percent_of_their_mean_size": 40.3}, "RPBE against r²SCAN+rVV10": {"on_each_member's_sign": {"disagree": 0}, "on_each_pair's_order": {"disagree": 0}, "mean_difference": 0.0633, "mean_absolute_difference_as_percent_of_the_mean_size": 9.9, "mean_absolute_difference_in_changes_between_members_as_percent_of_their_mean_size": 53.7}}}, {"quantity": "the atom's binding energy in the deepest minimum that was found at the opening with the sheet's atoms in their places, from the free atom (positive where it binds), in eV", "methods_and_checks": ["Plane-wave PAW DFT in our DFT code, on a neutral, free-standing sheet. r²SCAN+rVV10 (in TaS₂ and NbS₂, rev-vdW-DF2) relaxed the minima and paths, which the learned potential PET-MAD-S 1.6 proposed, and the other functionals are single points at its structures. The barriers are unchecked, as we found no measured one for a metal's passage through a known opening. Against related measurements, mostly on supported sheets or bulk crystals, r²SCAN+rVV10 missed two of our marks. Taking a top under the free atom's energy plus 0.3 eV as passable, it gave 4 of 5 reported outcomes (3 of them inferred with DFT's help), but not the only one that was blocked, Au at bilayer silica. For K on graphene it gave a binding 46% (0.46 eV) stronger, and a height just over 7% lower, than those on graphite, against marks of 25% and 7%. It met our marks on 6 bond lengths in graphene's holes (1.2% off on average; 4 are EXAFS fits of N-doped carbon powders) and on adatoms' sites and magnetism (5 of 6 right, but not Co's site). The search can miss a lower path or minimum. A second one, with other random starts and twice the effort, moved 5 of 58 random cases' barriers by over 0.1 eV: one down by 0.4 eV (53%), and four up by 8 to 14%. Another learned potential led DFT to a barrier over 0.1 eV lower in 2 of 27 (by 4 to 5%), and to such a deeper minimum in 1 of 28 (by 7% of its binding). Cells about twice as large moved 10 barriers by 0.05 eV on average (1.5% of their mean, but 45% of the smallest), and their binding energies by up to 7%, though the cases that depend most on the k-mesh weren't among them. In 4 cases VASP, on the same structures, differed by up to 0.02 eV in the barrier (at most 8%) and up to 0.13 eV in the binding energy (29% of that one)."], "members": [{"member": "no defect", "note": "The finer k-mesh moved r²SCAN+rVV10's barrier from 1.24 to 1.55 eV, so it probably depends on the cell's size too.", "r²SCAN+rVV10": 4.1, "HSE06+rVV10": 3.82, "rev-vdW-DF2": 4.68, "RPBE": 3.65}, {"member": "one Se vacancy in the upper face", "note": "The finer k-mesh moved r²SCAN+rVV10's barrier from 1.09 to 0.88 eV, so it probably depends on the cell's size too. On that mesh the guest leaves a band partly filled, which at this coverage costs an energy that a lone atom wouldn't pay.", "r²SCAN+rVV10": 5.62, "HSE06+rVV10": 5.01, "rev-vdW-DF2": 5.94, "RPBE": 4.86}, {"member": "two Se vacancies, one in each face and as close as they can be", "r²SCAN+rVV10": 6.91, "HSE06+rVV10": 6.47, "rev-vdW-DF2": 7.03, "RPBE": 5.97}], "agreement": {"margin": 0.1, "all methods": {"on_each_member's_sign": {"disagree": 0}, "on_each_pair's_order": {"disagree": 0}}, "HSE06+rVV10 against r²SCAN+rVV10": {"on_each_member's_sign": {"disagree": 0}, "on_each_pair's_order": {"disagree": 0}, "mean_difference": -0.443, "mean_absolute_difference_as_percent_of_the_mean_size": 8.0, "mean_absolute_difference_in_changes_between_members_as_percent_of_their_mean_size": 11.7}, "rev-vdW-DF2 against r²SCAN+rVV10": {"on_each_member's_sign": {"disagree": 0}, "on_each_pair's_order": {"disagree": 0}, "mean_difference": 0.34, "mean_absolute_difference_as_percent_of_the_mean_size": 6.1, "mean_absolute_difference_in_changes_between_members_as_percent_of_their_mean_size": 16.4}, "RPBE against r²SCAN+rVV10": {"on_each_member's_sign": {"disagree": 0}, "on_each_pair's_order": {"disagree": 0}, "mean_difference": -0.717, "mean_absolute_difference_as_percent_of_the_mean_size": 12.9, "mean_absolute_difference_in_changes_between_members_as_percent_of_their_mean_size": 17.4}}}]}